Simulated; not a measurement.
{"formula": "TlGeON", "space_group": "Pca2_1", "property": "Bader charges", "method": {"name": "r²SCAN+rVV10, with Bader's analysis of the density", "program": "our DFT code", "known_error": "In our tests on over 100 crystals, our DFT code's and VASP's mean charges of an element differed by 0.01 e in the median, and by about 0.3 e at most, in perchlorates, where our DFT code's match a calculation with all the electrons."}, "notes": ["A Bader charge is not an oxidation state: in a salt it's usually smaller, and in an alloy it also counts how the atoms share the space.", "Our own script averages the atoms' charges, and gives any maximum of the density on a bond between two like atoms of a non-metal or metalloid to those atoms.", "The values leave out spin–orbit coupling.", "The remaining notes are on the crystal's structure and ground state.", "The gap in r²SCAN+rVV10 is typically 20 to 30% too narrow, by our tests.", "With spin–orbit coupling a gap in r²SCAN+rVV10 is usually too narrow, so it needn't be nearer the real one than the gap without."], "structure": {"cell": {"a": 5.457, "b": 9.41, "c": 5.064}, "sites": [["Tl", "4a", 0.025, 0.1455, 0], ["Ge", "4a", 0.0775, 0.5851, 0.0348], ["O", "4a", 0.0283, 0.2456, 0.4665], ["N", "4a", 0.1099, 0.5616, 0.3974]], "relaxed_in": "r²SCAN+rVV10", "starting_structure": "a calculated one from the Open Quantum Materials Database"}, "values": {"mean_charges_e": {"Tl": 0.7, "Ge": 2.21, "O": -1.27, "N": -1.64}, "mean_basin_volumes_Å3": {"Tl": 27.4, "Ge": 8.4, "O": 15.2, "N": 14.1}}, "ground_state": {"method": "r²SCAN+rVV10", "program": "our DFT code", "energy_above_hull_meV_per_atom": 12, "magnetic_order": "none"}, "run_times": {"this_property": ["Our DFT code, r²SCAN+rVV10 single point with Bader charges (16 atoms, 150 k-points): 76 s on 4 vCPUs (Intel Xeon)."]}}